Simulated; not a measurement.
{"title": "First ligand exchange, on hydroxylated α-Al₂O₃(0001), with 15.3 bridging OH per nm²: AlCl₃ monomer binds at O–H and loses Cl as HCl", "sort": "first ligand exchange", "process": "Steps of this sort occur in a precursor's half-cycle of atomic layer deposition. These molecules and this surface are one of many combinations that were calculated for comparison, and need not be a working process.", "equation": "O–H* + AlCl₃ → O–AlCl₂* + HCl", "notation": "A star marks what is bound to the surface. AlCl₃ arrives as a monomer. Such compounds can form dimers or chains, and the energies leave out what it takes to part those.", "surface": "hydroxylated α-Al₂O₃(0001), with 15.3 bridging OH per nm²", "molecules": ["AlCl₃, aluminium trichloride", "HCl, hydrogen chloride"], "series": [{"series": "on several surfaces: AlCl₃ monomer binds at X–H and loses Cl as HCl", "what_changes": "the surface", "here": "hydroxylated α-Al₂O₃(0001), with 15.3 bridging OH per nm²"}, {"series": "on hydroxylated α-Al₂O₃(0001), with 15.3 bridging OH per nm²: MCl₃ binds at O–H and loses Cl as HCl", "what_changes": "the central atom M", "here": "Al (monomer)"}, {"series": "on hydroxylated α-Al₂O₃(0001), with 15.3 bridging OH per nm²: AlL₃ binds at O–H and loses L as HL", "what_changes": "the ligand L", "here": "Cl (monomer)"}, {"series": "on hydroxylated α-Al₂O₃(0001), with 15.3 bridging OH per nm²: a precursor of Al binds at O–H and loses Cl as HCl", "what_changes": "the rest of the precursor", "here": "AlCl₃ monomer"}, {"series": "on hydroxylated α-Al₂O₃(0001), with 15.3 bridging OH per nm²: AlCl₃ monomer loses one Cl after another, the first as it arrives from the gas", "what_changes": "the number of ligands already lost", "here": 0}], "method": {"slab": "The slab was cut from the bulk crystal, with 4 Al–O₃–Al layers, of which the lowest is held. Each outer Al was replaced by three H. Its back is bare and relaxed. The cell has r²SCAN+rVV10's own lattice constants. For this record DFT relaxed all but the 35 held atoms of the slab's 154 (Al₄₉H₂₁O₈₄), in a periodic cell of 12.58 by 12.58 Å at 120° (1.37 nm²) that is 22.5 Å high.", "dft": "Plane-wave PAW DFT in our DFT code, with a cutoff of 540 eV (around which the plane waves fade out), the Γ point alone, Gaussian smearing of 0.01 eV and a dipole correction. Each gas is one molecule in a box, at the same cutoff. Structures were converged on r²SCAN+rVV10's own forces, to 0.03 eV/Å unless a doubt says otherwise, by our optimiser, in which a learned potential only chooses the next point. Each energy is then a single point with a search for lower electronic states, magnetic ones included. The values in HSE06-D3(BJ), rev-vdW-DF2, RPBE and ωB97M-V are such single points on r²SCAN+rVV10's structures, and not those methods' own minima or saddles. RPBE has no dispersion term, so can put a state that dispersion binds, as it does a large adsorbed molecule, far too high.", "search": "Paths were searched with the potential PET-MAD (PET-MAD-S 1.6, learned from r²SCAN without spin), with D3(BJ) added. From 28 choices of reacting atoms it relaxed 196 poses with the bonds half made, tried to climb from 31 of them to saddles, and drove the bonds from 20 other starts, and found 23 paths, repeats included. The choices were of these sorts: at an OH bonded to two Al, with that group's own hydrogen; at an OH bonded to two Al, with the proton of a neighbour, an OH bonded to two Al; at an OH bonded to two Al, with that group's own hydrogen, from a start that also touches an OH bonded to two Al. A second learned potential made 160 further searches for saddles and relaxed 200 poses of the adsorbed gas. The path that is given began as the second potential's proposal. 5 of the lowest paths were then tried in DFT. The record gives one that runs downhill from the gas if there is one, and otherwise the lowest, preferring those without side reactions. Each saddle has a negative curvature in DFT, and was followed down on both sides. A lower path, or another reaction altogether, may exist. Any barrier between the gas and the path's start wasn't searched for in DFT.", "zero_point_terms": "They are harmonic, from the vibrations of 11 atoms at and around the reacting bonds, with all the others held. Each is for r²SCAN+rVV10's own states, and needn't suit a method whose value is between others.", "warnings": "The optimiser's points go through the program's interface for dynamics, which can warn of a trajectory's energy whenever the search jumps to an unrelated structure. A real change of electronic state at a given structure shows against its single point, and is then listed as a doubt."}, "known_errors": ["This sort of step missed our check against measurements. Against 4 measured apparent activation energies, of silanes with silica's OH and of water with Al–CH₃, with zero-point terms added, r²SCAN+rVV10 was off by 0.27 eV on average (31% of their mean size), and too low in 2. On the same structures the error was 0.26 eV (30%) in HSE06-D3(BJ), 0.28 eV (33%) in rev-vdW-DF2, 0.48 eV (56%) in RPBE. Of 5 differences over 0.3 eV between those cases, r²SCAN+rVV10 had the right sign in 3, and was off by 0.45 eV (55%) on average. One reference was measured in supercritical CO₂, and one is our slope through two measured rates. No barrier of a metal precursor, or on a nitride, was checked. As a rough test of energies, one molecule's ligand exchanges in r²SCAN+rVV10 released this share of a whole cycle's measured heat, which includes the film's condensation: 72% for Al₂O₃.", "In 97 random steps of this kind, searched with one potential, a second search with twice the tries found a path more than 0.1 eV lower, or one with no barrier, in 16, where barriers averaged 0.9 eV. Three slower ones hadn't ended, and neither search can find a mechanism that wasn't among its routes.", "On our structures, mostly of non-metals, VASP's single points repeated 133 of r²SCAN+rVV10's barriers to 0.008 eV on average (1% of their mean size), and 159 reaction energies to 0.012 eV (1%). A finer k-mesh moved such values by under 0.01 eV on average (under 1%), and by 0.17 eV at most.", "Energies are electronic ones, extrapolated to no smearing, with no zero-point, thermal or entropy terms and no spin–orbit coupling. They hold for this slab and coverage, and the slab's size wasn't varied for this case."], "reacting_bonds": {"site_and_mechanism": "at an OH bonded to two Al, with that group's own hydrogen, from a start that also touches an OH bonded to two Al", "bonds_to_form": ["H135–Cl156", "Al155–O114"], "bonds_to_break": ["O114–H135"], "pairs_that_the_search_drew_together": ["Al155–O128"], "bonds_free_to_break_or_stay": ["Al155–Cl156"]}, "outcome": "One saddle was found on the path. The path's largest rise is from the path's start to the products apart.", "values": [{"quantity": "barrier", "definition": "The energy of the saddle less that of the path's start.", "eV": {"r²SCAN+rVV10": 1.12, "HSE06-D3(BJ)": 1.16, "rev-vdW-DF2": 1.04, "RPBE": 1.05, "ωB97M-V": 1.2}, "agreement": "The slab's 4 methods with dispersion span 0.16 eV, or 14% of r²SCAN+rVV10's value.", "zero_point_term_to_add_eV": {"r²SCAN+rVV10": -0.14}}, {"quantity": "saddle's energy from the gas", "definition": "The energy of the saddle less that of the reactants apart. It's negative where the saddle lies below the gas's level.", "eV": {"r²SCAN+rVV10": -1.86, "HSE06-D3(BJ)": -2.03, "rev-vdW-DF2": -1.67, "RPBE": -0.33, "ωB97M-V": -1.79}, "agreement": "The slab's 4 methods with dispersion agree on the sign, and span 0.36 eV, or 19% of r²SCAN+rVV10's value. RPBE, without dispersion, has the same sign as r²SCAN+rVV10.", "zero_point_term_to_add_eV": {"r²SCAN+rVV10": -0.1}}, {"quantity": "reverse barrier", "definition": "The energy of the saddle less that of the path's end.", "eV": {"r²SCAN+rVV10": 0.3, "HSE06-D3(BJ)": 0.35, "rev-vdW-DF2": 0.36, "RPBE": 0.61, "ωB97M-V": 0.37}, "agreement": "The slab's 4 methods with dispersion span 0.07 eV, or 23% of r²SCAN+rVV10's value.", "zero_point_term_to_add_eV": {"r²SCAN+rVV10": -0.01}}, {"quantity": "largest rise", "definition": "Each method's own largest rise from one state to a later one, between the reactants and the products, among the states that it calculated. In r²SCAN+rVV10 it's from the path's start to the products apart.", "eV": {"r²SCAN+rVV10": 1.38, "HSE06-D3(BJ)": 1.39, "rev-vdW-DF2": 1.23, "RPBE": 1.05, "ωB97M-V": 1.34}, "agreement": "The slab's 4 methods with dispersion span 0.16 eV, or 12% of r²SCAN+rVV10's value.", "zero_point_term_to_add_eV": {"r²SCAN+rVV10": -0.17}}, {"quantity": "adsorption energy", "definition": "The energy of the path's start less that of the reactants apart. It's negative where the gas binds, before it reacts. Only places near the reacting sites were searched.", "eV": {"r²SCAN+rVV10": -2.99, "HSE06-D3(BJ)": -3.19, "rev-vdW-DF2": -2.71, "RPBE": -1.38, "ωB97M-V": -2.99}, "agreement": "The slab's 4 methods with dispersion agree on the sign, and span 0.48 eV, or 16% of r²SCAN+rVV10's value. RPBE, without dispersion, has the same sign as r²SCAN+rVV10.", "zero_point_term_to_add_eV": {"r²SCAN+rVV10": 0.05}}, {"quantity": "reaction energy", "definition": "The energy of the products apart less that of the reactants apart. It's negative where the step releases energy. The surface after was relaxed from this path's end, and may not be in its lowest form.", "eV": {"r²SCAN+rVV10": -1.6, "HSE06-D3(BJ)": -1.8, "rev-vdW-DF2": -1.48, "RPBE": -0.73, "ωB97M-V": -1.64}, "agreement": "The slab's 4 methods with dispersion agree on the sign, and span 0.32 eV, or 20% of r²SCAN+rVV10's value. RPBE, without dispersion, has the same sign as r²SCAN+rVV10.", "zero_point_term_to_add_eV": {"r²SCAN+rVV10": -0.12}}, {"quantity": "reaction energy to the lowest product found", "definition": "The same equation's energy, to the lowest product of a separate search over sites and conformers, which a learned potential proposed and DFT relaxed. No path to that product was calculated. This case's series take this value. Its route or site, before it relaxed: at an OH bonded to two Al, with that group's own hydrogen. In it O128 is bonded to Al155, Al109 and Al100; Al155 is bonded to O128, O116, O124, Cl158 and Cl157.", "eV": {"r²SCAN+rVV10": -1.84, "HSE06-D3(BJ)": -2.03, "rev-vdW-DF2": -1.71, "RPBE": -0.88, "ωB97M-V": -1.89}, "agreement": "The slab's 4 methods with dispersion agree on the sign, and span 0.32 eV, or 17% of r²SCAN+rVV10's value. RPBE, without dispersion, has the same sign as r²SCAN+rVV10."}, {"quantity": "reaction energy before anything leaves", "definition": "The energy of the path's end less that of the reactants apart.", "eV": {"r²SCAN+rVV10": -2.17, "HSE06-D3(BJ)": -2.39, "rev-vdW-DF2": -2.03, "RPBE": -0.94, "ωB97M-V": -2.16}, "agreement": "The slab's 4 methods with dispersion agree on the sign, and span 0.36 eV, or 17% of r²SCAN+rVV10's value. RPBE, without dispersion, has the same sign as r²SCAN+rVV10.", "zero_point_term_to_add_eV": {"r²SCAN+rVV10": -0.08}}, {"quantity": "desorption energy of what leaves", "definition": "The energy of the products apart less that of the path's end. It includes the surface's relaxation afterwards, and no barrier to it was searched for.", "eV": {"r²SCAN+rVV10": 0.57, "HSE06-D3(BJ)": 0.59, "rev-vdW-DF2": 0.54, "RPBE": 0.21, "ωB97M-V": 0.51}, "agreement": "The slab's 4 methods with dispersion agree on the sign, and span 0.08 eV, or 14% of r²SCAN+rVV10's value. RPBE, without dispersion, has the same sign as r²SCAN+rVV10.", "zero_point_term_to_add_eV": {"r²SCAN+rVV10": -0.04}}], "rate_constants": {"about": "log₁₀ of rates in s⁻¹ over one saddle at one site, by harmonic transition-state theory. Each takes its method's energies, and r²SCAN+rVV10's quantum vibrations of the atoms that the zero-point terms cover, with those under 50 cm⁻¹ raised to that. The spread is that of the methods with dispersion. It isn't the whole error, since tunnelling, other paths, anharmonic motion and the other atoms' entropy are left out. None is given where a barrier is too low for the theory, or from a molecule that the method binds by under 3kT. They haven't been checked against measurements, and aren't rates of growth or etching.", "tables": [{"of": "From the path's start over the saddle. The molecule can desorb instead, so this doesn't rank gases by how readily they react. The products lie above this saddle, so the whole step can be far slower.", "rates": [{"celsius": 100, "log10_per_second": {"r²SCAN+rVV10": -0.2, "HSE06-D3(BJ)": -0.7, "rev-vdW-DF2": 0.9, "RPBE": 0.8, "ωB97M-V": -1.3}, "spread_in_decades": 2.2}, {"celsius": 200, "log10_per_second": {"r²SCAN+rVV10": 2.6, "HSE06-D3(BJ)": 2.2, "rev-vdW-DF2": 3.5, "RPBE": 3.4, "ωB97M-V": 1.8}, "spread_in_decades": 1.7}, {"celsius": 300, "log10_per_second": {"r²SCAN+rVV10": 4.5, "HSE06-D3(BJ)": 4.2, "rev-vdW-DF2": 5.2, "RPBE": 5.1, "ωB97M-V": 3.8}, "spread_in_decades": 1.4}, {"celsius": 400, "log10_per_second": {"r²SCAN+rVV10": 5.8, "HSE06-D3(BJ)": 5.5, "rev-vdW-DF2": 6.4, "RPBE": 6.3, "ωB97M-V": 5.2}, "spread_in_decades": 1.2}]}, {"of": "Backwards from the path's end over the saddle. The molecule can desorb instead, so this doesn't rank gases by how readily they react.", "rates": [{"celsius": 100, "log10_per_second": {"r²SCAN+rVV10": 8.0, "HSE06-D3(BJ)": 7.4, "rev-vdW-DF2": 7.3, "RPBE": 3.9, "ωB97M-V": 7.2}, "spread_in_decades": 0.8}, {"celsius": 200, "log10_per_second": {"r²SCAN+rVV10": 8.8, "HSE06-D3(BJ)": 8.3, "rev-vdW-DF2": 8.3, "RPBE": 5.6, "ωB97M-V": 8.2}, "spread_in_decades": 0.6}, {"celsius": 300, "log10_per_second": {"r²SCAN+rVV10": 9.3, "HSE06-D3(BJ)": 8.9, "rev-vdW-DF2": 8.9, "RPBE": 6.7, "ωB97M-V": 8.8}, "spread_in_decades": 0.5}, {"celsius": 400, "log10_per_second": {"r²SCAN+rVV10": 9.7, "HSE06-D3(BJ)": 9.3, "rev-vdW-DF2": 9.3, "RPBE": null, "ωB97M-V": 9.2}, "spread_in_decades": 0.5}]}]}, "states": {"about": "All of these are r²SCAN+rVV10's, unless a key names another method. An atom's number is its place in the cell, and a bonded neighbour is any atom within about 1.3 times the sum of the covalent radii, which at a saddle can be a mere contact. Energies count from the surface before the step, with any arriving gas far away. An imaginary wavenumber is from DFT's curvature along a direction that the optimiser's model gave, so its size is a lower limit. Stiff vibrations are the harmonic ones above 1300 cm⁻¹, of the atoms around the reacting bonds alone. A slab's gap and edges are those of the whole thin slab at its k-points, surface states and underside included, so they aren't the material's own. Where a molecule has no bound empty level, its LUMO is a state of its box. The dipole is the whole cell's, and is positive where its positive end is on top.", "in_order": [{"state": "the surface before the step", "is": "a minimum", "lengths_Å": {"O114–H135": 0.96}, "stiff_vibrations_per_cm": [3614, 3838], "bonded_neighbours_Å": {"O114": "H135 0.96, Al110 1.83, Al100 1.94", "O128": "H151 0.97, Al109 1.82, Al100 1.93", "H135": "O114 0.96"}, "bader_charges_e": {"O114": -1.43, "O128": -1.5, "H135": 0.57}, "gap_eV": {"r²SCAN+rVV10": 5.0, "HSE06-D3(BJ)": 5.69}, "band_edges_from_the_vacuum_eV": {"r²SCAN+rVV10": {"highest_filled": -5.57, "lowest_empty": -0.57}, "HSE06-D3(BJ)": {"highest_filled": -6.32, "lowest_empty": -0.63}}, "dipole_e_Å": 0.84}, {"state": "the arriving gas", "is": "a molecule of AlCl₃", "lengths_Å": {"Al155–Cl156": 2.07}, "bonded_neighbours_Å": {"Al155": "Cl157 2.07, Cl158 2.07, Cl156 2.07", "Cl156": "Al155 2.07"}, "bader_charges_e": {"Al155": 2.44, "Cl156": -0.81}, "homo_lumo_gap_eV": {"r²SCAN+rVV10": 6.51, "HSE06-D3(BJ)": 7.14}}, {"state": "the path's start", "is": "a minimum", "energy_eV": -2.99, "lengths_Å": {"H135–Cl156": 2.79, "Al155–O114": 2.01, "O114–H135": 0.98, "Al155–O128": 2.01, "Al155–Cl156": 2.26}, "stiff_vibrations_per_cm": [3465, 3476], "bonded_neighbours_Å": {"O114": "H135 0.98, Al110 1.88, Al100 1.99, Al155 2.01", "O128": "H151 0.98, Al109 1.88, Al100 2.01, Al155 2.01", "H135": "O114 0.98", "Al155": "O114 2.01, O128 2.01, O121 2.02, Cl157 2.24, Cl158 2.26, Cl156 2.26", "Cl156": "Al155 2.26"}, "bader_charges_e": {"O114": -1.54, "O128": -1.54, "H135": 0.64, "Al155": 2.54, "Cl156": -0.82, "sum over the atoms from the gas": 0.07}, "gap_eV": {"r²SCAN+rVV10": 5.01, "HSE06-D3(BJ)": 5.65}, "dipole_e_Å": -0.72, "other_bonds_since_the_reactants": "O121–Al155 formed"}, {"state": "the saddle", "is": "a saddle", "energy_eV": -1.86, "lengths_Å": {"H135–Cl156": 1.4, "Al155–O114": 1.83, "O114–H135": 1.5, "Al155–O128": 1.85, "Al155–Cl156": 3.04}, "angles_deg": {"O114–H135–Cl156": 162, "Al155–Cl156–H135": 46, "H135–O114–Al155": 86, "Cl156–Al155–O114": 67}, "imaginary_wavenumber_per_cm": 121, "stiff_vibrations_per_cm": [1578, 3337], "bonded_neighbours_Å": {"O114": "Al110 1.83, Al155 1.83, Al100 2.00", "O128": "H151 0.99, Al109 1.84, Al155 1.85, Al100 2.13", "H135": "Cl156 1.40", "Al155": "O114 1.83, O128 1.85, O121 2.07, Cl158 2.18, Cl157 2.23", "Cl156": "H135 1.40"}, "bader_charges_e": {"O114": -1.63, "O128": -1.56, "H135": 0.44, "Al155": 2.54, "Cl156": -0.52}, "gap_eV": {"r²SCAN+rVV10": 5.31, "HSE06-D3(BJ)": 5.98}, "dipole_e_Å": -0.53, "other_bonds_since_the_reactants": "O121–Al155 formed"}, {"state": "the path's end", "is": "a minimum", "energy_eV": -2.17, "lengths_Å": {"H135–Cl156": 1.32, "Al155–O114": 1.78, "O114–H135": 3.35, "Al155–O128": 1.85, "Al155–Cl156": 4.51}, "stiff_vibrations_per_cm": [2402, 3428], "bonded_neighbours_Å": {"O114": "Al155 1.78, Al110 1.79, Al100 1.87", "O128": "H151 0.98, Al155 1.85, Al109 1.86, Al100 2.35", "H135": "Cl156 1.32", "Al155": "O114 1.78, O128 1.85, O121 1.98, Cl158 2.19, Cl157 2.26", "Cl156": "H135 1.32"}, "bader_charges_e": {"O114": -1.7, "O128": -1.54, "H135": 0.38, "Al155": 2.55, "Cl156": -0.41}, "gap_eV": {"r²SCAN+rVV10": 5.42, "HSE06-D3(BJ)": 6.09}, "dipole_e_Å": -0.42, "other_bonds_since_the_reactants": "O121–Al155 formed, and Al100–O128 parted"}, {"state": "the surface after the step", "is": "a minimum", "lengths_Å": {"Al155–O114": 1.78, "Al155–O128": 1.87}, "stiff_vibrations_per_cm": [3432], "bonded_neighbours_Å": {"O114": "Al155 1.78, Al110 1.79, Al100 1.89", "O128": "H151 0.98, Al109 1.85, Al155 1.87, Al100 2.28", "Al155": "O114 1.78, O128 1.87, O121 2.04, Cl158 2.18, Cl157 2.22"}, "bader_charges_e": {"O114": -1.7, "O128": -1.54, "Al155": 2.54}, "gap_eV": {"r²SCAN+rVV10": 5.2, "HSE06-D3(BJ)": 5.87}, "band_edges_from_the_vacuum_eV": {"r²SCAN+rVV10": {"highest_filled": -6.89, "lowest_empty": -1.68}, "HSE06-D3(BJ)": {"highest_filled": -7.51, "lowest_empty": -1.65}}, "dipole_e_Å": -0.35, "other_bonds_since_the_reactants": "O121–Al155 formed"}, {"state": "the leaving gas", "is": "a molecule of HCl", "lengths_Å": {"H135–Cl156": 1.28}, "stiff_vibrations_per_cm": [2969], "bonded_neighbours_Å": {"H135": "Cl156 1.28", "Cl156": "H135 1.28"}, "bader_charges_e": {"H135": 0.29, "Cl156": -0.29}, "homo_lumo_gap_eV": {"r²SCAN+rVV10": 7.77, "HSE06-D3(BJ)": 8.29}}]}, "structures": {"about": "Positions in Å of the reacting groups and the atoms that hold them, with the vacuum along +z. The slab is periodic in its plane, so two bonded atoms may be printed a cell apart. The minima and saddles are r²SCAN+rVV10's.", "the path's start": "Al100 1.79 5.18 11.21; Al109 3.60 3.11 11.70; Al110 2.68 7.75 11.72; O114 1.55 6.56 12.62; O121 0.70 4.27 12.62; O128 3.12 4.68 12.63; H135 0.65 6.95 12.66; H151 3.92 5.26 12.68; Al155 1.79 5.17 14.06; Cl156 0.01 5.97 15.20; Cl157 3.38 6.26 15.19; Cl158 1.95 3.22 15.20", "the saddle": "Al100 1.79 5.19 11.23; Al109 3.63 3.07 11.68; Al110 2.64 7.71 11.79; O114 1.65 6.50 12.73; O121 0.75 4.28 12.60; O128 3.27 4.60 12.64; H135 0.91 7.15 13.87; H151 4.10 5.14 12.65; Al155 2.07 5.17 13.92; Cl156 0.34 7.36 15.13; Cl157 3.60 6.13 15.21; Cl158 1.48 3.61 15.32", "the path's end": "Al100 1.75 5.22 11.16; Al109 3.62 3.10 11.72; Al110 2.62 7.68 11.77; O114 1.59 6.45 12.57; O121 0.73 4.25 12.56; O128 3.30 4.57 12.81; H135 1.55 8.23 15.40; H151 4.09 5.16 12.79; Al155 1.90 5.24 13.83; Cl156 0.65 9.17 15.66; Cl157 2.93 6.63 15.28; Cl158 1.28 3.80 15.36"}, "run_times": ["search for the step's paths with the learned potential PET-MAD and D3(BJ) (158 atoms): 3,255 s on 16 vCPUs (AMD EPYC).", "first guesses at the step's saddles with the learned potential PET-MAD and D3(BJ) (158 atoms): 591 s on 16 vCPUs (AMD EPYC).", "searches for saddles and their ends with a learned potential, and not DFT, 3 runs (158 atoms): 30 to 318 s each on one shared H100.", "turning groups about their bonds, with no energies: 2 s on 4 vCPUs (Intel Xeon).", "relaxations with a learned potential, and not DFT, 2 runs (156 to 158 atoms): 20 to 36 s each on one shared H100.", "checks of the proposed structures with the learned potential PET-MAD and D3(BJ), 2 runs (158 atoms): 36 to 226 s each on 8 vCPUs (Intel Xeon).", "r²SCAN+rVV10 relaxation in our DFT code, with the learned potential PET-MAD choosing the steps, 11 runs (154 to 158 atoms): 35 to 73 s each on 16 vCPUs (AMD EPYC, Intel Xeon).", "r²SCAN+rVV10 single point in our DFT code, with a search for lower electronic states, 14 runs (154 to 158 atoms): 36 to 89 s each on 16 vCPUs (AMD EPYC, Intel Xeon).", "r²SCAN+rVV10 relaxation of a molecule in our DFT code, with the learned potential PET-MAD choosing the steps, 2 runs (2 to 4 atoms): 15 to 16 s each on 8 vCPUs (AMD EPYC).", "r²SCAN+rVV10 single point of a molecule in our DFT code, with a search for lower electronic states, 2 runs (2 to 4 atoms): 12 to 17 s each on 8 vCPUs (AMD EPYC).", "r²SCAN+rVV10 search for saddles and their ends in our DFT code, with the learned potential PET-MAD choosing the steps (158 atoms): 618 s on 16 vCPUs (AMD EPYC).", "search for the lowest product with the learned potential PET-MAD and D3(BJ) (158 atoms): 812 s on 16 vCPUs (AMD EPYC).", "rev-vdW-DF2 single point in our DFT code, with a search for lower electronic states, 2 runs (154 to 156 atoms): 28 to 46 s each on 16 vCPUs (AMD EPYC).", "RPBE single point in our DFT code, with a search for lower electronic states, 2 runs (154 to 156 atoms): 21 to 26 s each on 16 vCPUs (AMD EPYC).", "HSE06-D3(BJ) single point in our DFT code, with a search for lower electronic states, 2 runs (154 to 156 atoms): 14 to 16 s each on one H200.", "ωB97M-V single point in our DFT code, with a search for lower electronic states, 2 runs (154 to 156 atoms): 19 to 22 s each on one H200.", "rev-vdW-DF2 single point of a molecule in our DFT code, with a search for lower electronic states, 2 runs (2 to 4 atoms): 12 to 15 s each on 8 vCPUs (AMD EPYC).", "RPBE single point of a molecule in our DFT code, with a search for lower electronic states, 2 runs (2 to 4 atoms): 6 to 9 s each on 8 vCPUs (AMD EPYC).", "HSE06-D3(BJ) single point of a molecule in our DFT code, with a search for lower electronic states, 2 runs (2 to 4 atoms): 11 to 15 s each on 8 vCPUs (AMD EPYC).", "ωB97M-V single point of a molecule in our DFT code, with a search for lower electronic states, 2 runs (2 to 4 atoms): 24 to 33 s each on 8 vCPUs (AMD EPYC).", "rev-vdW-DF2 single points on 4 structures in our DFT code, with a search for lower electronic states (158 atoms): 135 s on 16 vCPUs (AMD EPYC).", "RPBE single points on 4 structures in our DFT code, with a search for lower electronic states (158 atoms): 82 s on 16 vCPUs (AMD EPYC).", "HSE06-D3(BJ) single points on 4 structures in our DFT code, with a search for lower electronic states (158 atoms): 61 s on one H200.", "ωB97M-V single points on 4 structures in our DFT code, with a search for lower electronic states (158 atoms): 96 s on one H200.", "r²SCAN+rVV10 force constants by finite differences in our DFT code, 5 runs (154 to 158 atoms): 318 to 425 s each on 16 vCPUs (AMD EPYC).", "r²SCAN+rVV10 force constants by finite differences in our DFT code, 2 runs (2 to 4 atoms): 23 to 61 s each on 8 vCPUs (AMD EPYC)."]}